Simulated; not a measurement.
{"material": "amorphous Si₄₈N₄₀H₁₂ at 2.403 g/cm³", "family": "covalent amorphous films", "design": {"base": "Si", "second": "N", "second_percent": 40, "third": "H", "third_percent": 12, "fourth": null, "fourth_percent": 0, "packing": 88}, "nominal_atomic_percent": {"H": 12.0, "N": 40.0, "Si": 48.0}, "method": "One cell of this glass, which learned potentials quenched from the melt and DFT then relaxed. One cell's values scatter about the glass's. Springs hindered gas molecules from forming while it was hot, and where there is Si they also hinder any O from bonding to C or H. The density is an input. So fast a quench leaves far more dangling bonds than a real film has, and the composition may really crystallise or unmix. VASP then calculated the cells in r²SCAN+rVV10 at one k-point, without spin. A cell counts as relaxed if no force is over 0.15 eV/Å. A learned potential proposes how the ions follow a strain or a field, and directions in which it slides are pinned. That can leave one cell's modulus a fifth too high. The moduli are Voigt's averages, an upper bound. Neighbours are counted within 0.4 Å of the sum of their covalent radii but not across four-membered rings, and their means are over the atoms other than hydrogen. The mean bond length averages each kind of bond's median, and leaves out bonds to hydrogen. The formation energy is from the elements' crystals and molecules, whose runs had their own cutoff and k-meshes, with no correction. The electrons' responses are plain r²SCAN's. The spectrum is of independent electrons on a finer mesh, with the empty bands raised by HSE06's shift. The index is at 633 nm, from ε∞ in a finite field, with that spectrum's dispersion. A defect's absorption can pull a cell's index below √ε∞.", "check_against_measurements": {"summary": "Against measurements on deposited films, at their measured densities, this method's mean error, and its root-mean-square error in a change, were: Young's modulus 15% high and 31% (9 cases, and 4 with no value); index 31% high and 76% (10 cases, and 7 with no value); dielectric constant κ 4% low and 23% (13 cases, and 1 with no value). Over amorphous materials of all sorts, they were 1% high and 2% for 50 bond lengths, and 1% high and 13% for 53 coordination numbers. The index did no better than predicting no change. No formation energy or thermal conductivity was compared.", "properties": {"Young's modulus": {"bar": "missed, with an error in a change of 31%, against a bar of 22% and 143% for predicting no change", "least_change_taken_as_resolved": "37%"}, "dielectric constant κ": {"bar": "missed, with an error in a change of 23%, against a bar of 15% and 40% for predicting no change", "least_change_taken_as_resolved": "27%"}, "mean bond length": {"bar": "missed, with an error in a change of 2.7% among films, against a bar of 2% and 22% for predicting no change", "least_change_taken_as_resolved": "4%"}, "mean coordination number": {"bar": "missed, with an error in a change of 13% (15% among films), against a bar of 10% and 69% for predicting no change", "least_change_taken_as_resolved": "17%"}}, "failed": {"refractive index": "an error in a change of 76%, against a bar of 3.5% and 18% for predicting no change"}}, "atoms_in_the_cell": {"H": 13, "N": 43, "Si": 51}, "density_g_per_cm3": 2.403, "youngs_modulus_gpa": 136.952, "mean_coordination": 3.543, "mean_bond_length_angstrom": 1.882, "formation_energy_ev_per_atom": -0.643, "pressure_gpa": -3.603, "bulk_modulus_gpa": 81.14, "shear_modulus_gpa": 56.188, "hse06_gap_between_levels_at_gamma_ev": 0.236, "failures": ["It gave no response to a field. Its gap in r²SCAN is under 0.25 eV, which is too narrow for a finite field."], "structure_from_the_learned_potential": {"cubic_cell_side_angstrom": 11.227, "positions_angstrom": {"H": [[1.914, 4.846, 3.036], [10.507, 4.861, 4.962], [4.735, 6.143, 2.797], [9.869, 2.968, 6.278], [3.041, 6.853, 8.647], [4.809, 6.125, 6.916], [5.821, 7.015, 4.923], [8.831, 9.622, 8.723], [9.673, 1.016, 10.354], [8.781, 7.98, 0.687], [4.947, 2.897, 5.011], [5.676, 8.231, 8.212], [10.534, 1.445, 1.247]], "N": [[5.106, 0.998, 3.013], [3.101, 1.547, 7.313], [4.894, 10.685, 8.303], [0.698, 3.048, 7.949], [7.486, 0.554, 1.588], [8.571, 7.943, 4.475], [8.627, 7.07, 9.496], [1.061, 10.729, 3.462], [9.719, 7.858, 7.071], [1.004, 2.391, 3.007], [8.691, 0.656, 6.051], [9.636, 10.079, 2.399], [0.436, 1.256, 5.857], [5.611, 0.659, 5.952], [1.237, 5.169, 9.534], [1.001, 6.171, 6.914], [7.098, 9.465, 6.432], [5.166, 1.561, 0.273], [9.911, 3.816, 1.944], [1.138, 3.911, 0.697], [10.069, 5.765, 5.146], [9.701, 1.329, 3.64], [3.345, 5.441, 0.425], [2.955, 1.177, 4.616], [7.73, 2.742, 10.975], [2.087, 10.209, 6.076], [2.919, 4.523, 7.323], [1.26, 8.045, 4.431], [7.207, 3.167, 6.428], [7.398, 10.833, 3.913], [10.515, 6.087, 0.367], [3.574, 3.2, 1.874], [10.466, 10.011, 5.118], [7.468, 6.558, 6.852], [2.707, 0.634, 1.673], [10.207, 3.636, 10.218], [9.898, 5.192, 7.903], [3.087, 3.116, 9.807], [5.447, 4.113, 10.955], [8.406, 2.263, 8.424], [5.474, 2.323, 8.594], [7.214, 4.68, 8.989], [7.941, 5.454, 0.529]], "Si": [[0.237, 7.688, 3.011], [5.996, 6.052, 6.039], [0.343, 2.972, 6.241], [1.935, 0.921, 3.2], [2.261, 4.402, 10.719], [8.279, 5.86, 8.294], [3.691, 9.019, 0.028], [7.116, 4.369, 10.707], [6.301, 3.877, 5.117], [8.643, 0.206, 2.809], [5.367, 8.976, 1.665], [6.93, 3.177, 8.167], [1.402, 10.764, 9.603], [2.753, 7.261, 4.947], [2.495, 3.016, 8.126], [9.421, 6.548, 3.764], [2.118, 0.716, 6.09], [1.915, 3.631, 2.202], [0.967, 9.695, 4.859], [0.203, 9.975, 2.099], [8.598, 2.18, 6.751], [4.024, 7.488, 2.907], [9.091, 2.311, 10.01], [9.602, 8.363, 8.763], [10.212, 0.495, 5.154], [4.629, 4.488, 1.233], [9.718, 9.069, 3.827], [7.215, 11.003, 5.605], [8.941, 6.729, 11.156], [10.529, 6.332, 6.736], [4.796, 1.007, 7.583], [10.579, 2.279, 2.485], [8.179, 8.035, 6.196], [8.497, 4.895, 2.158], [4.119, 1.566, 1.636], [10.731, 4.364, 0.494], [11.057, 4.285, 8.869], [3.485, 9.754, 8.967], [4.757, 2.71, 10.175], [5.501, 9.35, 7.245], [1.969, 10.65, 0.633], [1.979, 5.035, 5.874], [2.104, 5.826, 8.2], [4.653, 1.302, 4.623], [6.241, 10.949, 2.59], [0.338, 8.766, 9.98], [0.494, 7.337, 0.607], [3.231, 8.92, 6.662], [6.556, 3.789, 2.707], [6.794, 1.983, 0.963], [2.803, 7.016, 0.909]]}}, "structure_relaxed_by_dft": {"cubic_cell_side_angstrom": 11.227, "positions_angstrom": {"H": [[1.897, 4.85, 3.037], [10.472, 4.838, 4.979], [4.722, 6.137, 2.814], [9.812, 2.996, 6.185], [3.068, 6.901, 8.636], [5.077, 5.588, 7.396], [5.377, 7.024, 5.42], [8.819, 9.631, 8.739], [9.665, 0.978, 10.326], [8.779, 7.982, 0.733], [4.869, 2.937, 4.993], [5.657, 8.212, 8.211], [10.486, 1.424, 1.236]], "N": [[5.106, 0.985, 2.993], [3.109, 1.587, 7.278], [4.871, 10.707, 8.265], [0.712, 3.067, 7.903], [7.459, 0.552, 1.592], [8.555, 7.948, 4.487], [8.663, 7.089, 9.51], [1.082, 10.682, 3.426], [9.717, 7.861, 7.072], [1.005, 2.359, 2.963], [8.663, 0.667, 6.04], [9.621, 10.089, 2.404], [0.436, 1.284, 5.84], [5.619, 0.691, 5.927], [1.254, 5.152, 9.518], [1.024, 6.17, 6.888], [7.08, 9.466, 6.433], [5.168, 1.567, 0.259], [9.926, 3.816, 1.924], [1.151, 3.915, 0.687], [10.086, 5.774, 5.137], [9.695, 1.337, 3.639], [3.36, 5.443, 0.432], [2.953, 1.142, 4.595], [7.749, 2.737, 10.967], [2.077, 10.208, 6.061], [2.937, 4.562, 7.336], [1.216, 8.039, 4.416], [7.171, 3.185, 6.419], [7.389, 10.83, 3.903], [10.543, 6.098, 0.331], [3.579, 3.19, 1.875], [10.458, 10.04, 5.113], [7.479, 6.56, 6.886], [2.702, 0.621, 1.639], [10.224, 3.618, 10.196], [9.919, 5.213, 7.903], [3.104, 3.138, 9.797], [5.472, 4.109, 10.981], [8.41, 2.28, 8.403], [5.483, 2.337, 8.593], [7.254, 4.688, 9.01], [7.983, 5.444, 0.534]], "Si": [[0.205, 7.707, 2.991], [5.961, 5.962, 6.28], [0.361, 3.033, 6.177], [1.932, 0.889, 3.176], [2.269, 4.412, 10.714], [8.32, 5.875, 8.321], [3.712, 9.041, 11.213], [7.14, 4.369, 10.717], [6.26, 3.887, 5.109], [8.635, 0.217, 2.801], [5.427, 8.917, 1.636], [6.934, 3.197, 8.174], [1.331, 10.824, 9.584], [2.735, 7.284, 4.931], [2.503, 3.053, 8.109], [9.422, 6.566, 3.771], [2.104, 0.724, 6.083], [1.914, 3.627, 2.201], [0.947, 9.691, 4.847], [0.167, 9.943, 2.091], [8.587, 2.201, 6.725], [4.022, 7.501, 2.917], [9.105, 2.295, 9.988], [9.638, 8.391, 8.768], [10.203, 0.528, 5.17], [4.628, 4.494, 1.25], [9.684, 9.102, 3.848], [7.203, 11.006, 5.598], [8.964, 6.748, 11.168], [10.557, 6.345, 6.724], [4.794, 1.032, 7.558], [10.573, 2.27, 2.472], [8.174, 8.036, 6.213], [8.519, 4.89, 2.161], [4.113, 1.551, 1.618], [10.745, 4.367, 0.463], [11.074, 4.278, 8.843], [3.428, 9.815, 8.964], [4.761, 2.727, 10.169], [5.489, 9.344, 7.253], [1.936, 10.638, 0.592], [2.045, 5.041, 5.854], [2.106, 5.878, 8.208], [4.646, 1.293, 4.598], [6.223, 10.916, 2.579], [0.517, 8.612, 9.772], [0.547, 7.338, 0.507], [3.25, 8.953, 6.629], [6.551, 3.781, 2.682], [6.794, 1.968, 0.93], [2.841, 7.048, 0.875]]}}, "run_times": ["melt and quenches on learned NEPs in LAMMPS, and an anneal on PET-MAD-S 1.6, 6 runs (107 to 111 atoms): 4,183 to 10,450 s each on 4 vCPUs (AMD EPYC).", "r²SCAN+rVV10 relaxation in VASP, 6 runs (107 to 111 atoms): 430 to 1,419 s each on 16 vCPUs (AMD EPYC, Intel Xeon).", "r²SCAN response to a field in VASP, 3 runs (108 atoms): 1,183 to 1,389 s each on 16 vCPUs (AMD EPYC, Intel Xeon).", "r²SCAN response to a field in VASP (again, by damped steps, as the Born charges had missed their sum rule), 2 runs (108 atoms): 2,803 to 4,404 s each on 16 vCPUs (AMD EPYC, Intel Xeon).", "r²SCAN+rVV10 force constants in VASP, 3 runs (108 atoms): 725 to 821 s each on 16 vCPUs (AMD EPYC).", "r²SCAN+rVV10 elastic constants in VASP, 6 runs (107 to 111 atoms): 783 to 1,665 s each on 16 vCPUs (AMD EPYC).", "HSE06 levels in VASP, 4 runs (107 to 108 atoms): 90 to 141 s each on 16 vCPUs (AMD EPYC).", "r²SCAN optical spectrum in VASP, 4 runs (107 to 108 atoms): 364 to 766 s each on 16 vCPUs (AMD EPYC).", "r²SCAN response to a field in VASP, with no result: 102 s on 16 vCPUs (AMD EPYC)."]}